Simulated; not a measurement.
{"film": "ScSi", "face": "ScSi(010)", "precursor": "Sc(acac)3", "co_reactants": ["SiCl4", "H2"], "abbreviations": {"Hacac": "acetylacetone (enol), C5H8O2", "acac": "acetylacetonate, C5H7O2"}, "about": "A calculated cycle of thermal atomic layer deposition (ALD), in growth on one face of the film itself, so it says nothing of nucleation on another material. Its values are calculated, and use a measurement only where they say so. The precursor and the process may never have been tried, and volatility wasn't calculated. * marks an adsorbed species, (g) a gas and (s) a solid. Formulas show which atoms are joined, and no multiple bonds.", "caveat": "In rev-vdW-DF2's tests of this slab with Cl, CO and an adatom, a finer k-mesh than the energies' moved an energy of adsorption by up to 0.01 eV (0.6%), a wider cell (where the site was the same) by 0.007 eV (0.3%), and more held layers by 0.02 eV (1.1%), where the percentages are of those energies' mean size. Its low work function can bring the program's warning of density in the vacuum, but 7.5 Å more vacuum moved the energies of HN(CH₃)₂, CH₃ and Br by at most 0.001 eV (0.1% of their binding).", "series": ["Thermal ALD on ScSi(010) with SiCl4 and then H2, in which the metal's precursor changes", "Thermal ALD on ScSi(010) from Sc(acac)3, in which the co-reactant changes", "Thermal ALD from Sc(acac)3 and SiCl4 and then H2, in which the film or its face changes"], "conditions": "Sc(acac)3 at 10 Pa for 2 s, then SiCl4 at 100 Pa for 10 s, then H2 at 100 Pa for 10 s, each followed by 5 s in vacuum.", "method": {"slab": "The slab was cut from the crystal at rev-vdW-DF2's lattice (a = 3.975, b = 9.870, c = 3.658 Å), and is 7.6 Å thick, with its lowest 50% of atoms held and Sc and Si outermost. In rev-vdW-DF2 it had the lowest surface energy of 26 endings of 9 low-index faces that aren't polar, each in its smallest cell, at chemical potentials midway between those of the film's equilibria with its two neighbouring solids.", "dft": "Plane-wave PAW DFT in our DFT code. Each adsorbed fragment and each step was calculated alone on a slab about 11 to 14 Å wide. Learned potentials proposed poses and paths, and rev-vdW-DF2 gave the structures and the adsorbates' harmonic vibrations. r²SCAN+rVV10, optB88-vdW and RPBE are single points on those. optB88-vdW is close kin to rev-vdW-DF2, so their agreement shows little. RPBE has no dispersion, and can leave a molecule unbound on those structures, which acts as a false barrier to its landing, so its kinetics means little for bulky precursors.", "network": "The steps were listed by rule: the loss of each ligand, the scissions of small fragments, chosen transfers of H and of ligands, and the ways to volatile products. A step outside that list may be faster. A metal complex or silane that any of our cycles doses is taken only in the pose in which it lands, even where a step makes it on the face. Some have a form that is lower by 0.2 to about 2 eV, so such a step can be far too slow. A larger ligand breaks down only by the one or two routes that a rough search with the learned potential PET-MAD found easiest, and takes H in one order. That choice matters: for one Ru precursor, adding other cycles' carbon fragments cut the growth 7 to 600 times, and the precursor's own deposition thousands of times.", "rates": "Harmonic transition-state theory, on the adsorbates' own modes less a saddle's lowest, with those under 50 cm⁻¹ raised to that, and ideal gases with their full entropy. There's no tunnelling, and equivalent paths count once. Diffusion and a molecule's landing in its adsorbed state are assumed to have no barrier. An atom joins or leaves a solid, with no barrier, as a bare adatom. On a flat face a lone one usually lies well above the solid, so the last ligand may leave more easily at a real step or island. A metal atom can also do so with one of the face's O, as at a kink, and in a further run with one halogen. Either can give etching, which may or may not be real. Where DFT's layers of a compound film's own elements, or of Al or Zn, gather into islands, atoms also pass straight between those and the solids, which can speed etching as well as growth, though a step's values are a lone adatom's. Other atoms first have to leave theirs.", "simulation": "Our own mean-field rate equations, with 15 sites a nm² and nothing fitted to measurements, ran from the clean face for up to 100 cycles. Residues can go on building up for thousands, so even a growth that isn't marked as still changing may later fall, or stop. By-products never return, one with a metal, Si or B but no C or H leaves no faster than its vapour pressure in that functional allows (where it isn't also a reactant, and the calculated solids and 100 Pa of O2 can make it up; RPBE's is often many powers of ten above the others', and can give false etching), and the face keeps its structure. In a cycle, residues stay on top and block the face, and a solid that their chemical potentials favour is only noted. The precursor was also run by itself, on the steps that all its cycles on this face share, and once more with its metal's carbides, nitrides, oxides and phosphides free to grow and one atomic layer of the film within reach. Any carbon of its own can also become graphite, with no barrier, in a third such run, and in no other. In those three its own O, and its N except on a nitride, are crowded as its other fragments are. No other solid has a surface of its own, so the model can miss the growth of an oxide that ends a real window. The cycles ended sooner only where they repeated exactly, or were very slow to integrate. Any others are marked as still changing if their deposit varied by over 5% plus 0.005 atoms a nm² in the last 30, unless they swing. A swing's mean can depend on the time steps. The metal and each calculated compound of the film's two elements can grow, with no barrier to nucleation or to mixing, though a bare metal atom reaches a compound only through its pure solid, and one atomic layer of the earlier film can react in each cycle, or in the whole of a reactant's run by itself. Many windows rest on that depth. Si or B that nothing takes up stays adsorbed, so its dose limits itself by assumption. Bare foreign adatoms that are under 1e-20 a site name no solid, unless the face also holds islands of them, or bare carbon chains.", "crowding": "A fragment's binding weakens as in DFT's layers of it, or of one with the same two or more atoms other than H, and steeply beyond the densest, which a small cell can make too sharp for a large ligand. Any other, and NH3, is raised by the layer's spreading pressure times its van der Waals footprint, and if it's volatile by at most its binding. Any attraction in DFT's layers is left out, unless single atoms gather into islands. A gas with a calculated vapour pressure counts as volatile above 1e-4 Pa, a sharp switch that can itself start or stop the growth. Only this cycle's own layers lend their curves, so another cycle on this face may crowd the same fragment differently. A molecule that may lie on top of the layer takes almost no room, so one that evaporates slowly can pile up past a layer. A metal complex's saddle is raised as its reactants are, and any other by the mean of its two sides. There are no hydrogen bonds between unlike species, so NH3 and H2O are hindered too much. In 5678 of our rev-vdW-DF2 calculations of a fragment or a saddle in a layer of another, made after this rule was chosen, the mean rise was 0.52 eV, and 0.80 eV by this rule, whose mean error was 0.50 eV (77% of the rises' mean size). 40% of those layers were of O, CO, Cl or F, and 75% on pure metals. A full layer can jam, since a step's products need their whole size in it, which can give a false lack of growth. Growth can be very sensitive to those sizes: making one residue 7% smaller cut one cycle's a hundredfold, and giving fragments that differ only in H their own sizes, in place of one, moved some onsets by over 200 K, in several functionals alike. The model also assumes that H crowds only H, that bare metal atoms crowd only each other, that a co-reactant's own O, N, halogen, Si, B, Al or Zn species crowd only each other (but for O beside a halide or oxide precursor), and that all the rest crowd each other. In DFT's layers those groups do crowd each other. The assumption stands in for a real layer's defects and for reactions on top of it, so the groups' amounts can add up to more than a real face holds. One further run has a single group. Where a layer was calculated in two cells, and its lone fragment binds more strongly in the wider one than in the narrower, that gain is left out, as is any smaller repulsion."}, "checks_against_measurements": ["This model missed our pass mark against published processes (70% of each outcome right, and temperatures within 50 K, better than guessing their median and 75% in order). So did an earlier version, whose cases guided its changes. It ran at its own doses, on flat faces, and is fitted to no case, but wasn't built blind to any. Growth counted, self-limited or not, at any temperature that the paper tried, unless one foreign solid stayed favoured. The figures are rev-vdW-DF2's. Its new cases are too few for a pass. Of 6 processes that grew the metal, it grew it in 3, but all of those are just old cases with one more dose. In 6 that grew an oxide or a nitride, it grew no metal, but nothing else either. For 7 precursors, its temperatures of decomposition were a mean 219 K from the published ones (42% of the absolute temperature; +162 K with its sign), or 120 K (23%; +40 K) if their carbon can become graphite, against 85 K for guessing their median. Many of the published ones are only upper bounds, and one is disputed. On the old cases, which are no test of the changes, it grew the metal in 19 of the 24 that did (RPBE in 4, and rev-vdW-DF2 in 2 if every adsorbate crowds every other), and wrongly in 3 of the 11 that didn't. It was off by 78 K (16%; +58 K) in 18 lowest reported temperatures of growth, against 47 K for guessing, and by 267 K (50%; +255 K) in 8 of decomposition, or 126 K (24%; +37 K) with graphite, against 86 K. Temperatures outside 50 to 650 °C count as those ends, and without graphite 9 of the 15 precursors didn't decompose below 650 °C. Most of the processes that grew the metal burn the ligands of Ru, Rh or Ir, and none confirms the model's growth from a chloride, or of a silicide or an aluminide.", "The model also missed our pass mark on published processes for Co, Cu, Ni, Pt, W and four nitrides, with no silicide or aluminide among them. They were listed beforehand, but the model was then changed after runs on closely related cycles, and a few weren't calculated. In rev-vdW-DF2 it grew the metal in 13 of 15 that did (7 if every adsorbate crowds every other, and 4 in RPBE), though two of those were only a Cu precursor's own decomposition. The count stayed at 13 until more of nitrogen's steps were added, which made it 14, but that came after these results had been seen, so the gain is no test. It grew the metal in just 2 of 12 more that had been set aside as poorer tests. It grew a conducting nitride in 2 of 10 that did, and only from 450 °C. Of 28 that gave an oxide, another nitride or nothing, it wrongly grew the conductor in 11 (4 with that crowding), and nothing in 14. With O₂ or O₃ as the only co-reactant, all 12 processes of Co, Cu, Ni and W really gave oxides, but it gave the metal in 7. It was off by a mean 122 K (23% of the absolute temperature; +89 K with its sign) in 11 lowest reported temperatures of growth, most of all on the nitrides, against 79 K for guessing their median. In 11 temperatures of decomposition, many only bounds and none on Cu or Ni, it was off by 264 K (51%; +264 K), or 135 K (26%; +84 K) with graphite, against 66 K. Those figures count as 650 °C the 2 that didn't grow below that, and the 7 that didn't decompose (1 with graphite).", "Against the tabulated enthalpies of 26 whole reactions of 12 precursors (halides, carbonyls and RuO₄), for each molecule of precursor, the mean absolute error was 1.57 eV (47% of the mean size) in rev-vdW-DF2, 1.59 (47%) in r²SCAN+rVV10, 1.94 (57%) in optB88-vdW and 1.76 (52%) in RPBE. Every one was too far uphill in every method, so the methods' spread doesn't show this error. VASP repeated three of them in all but RPBE, and was a further 0.05 to 0.36 eV uphill (2% to 13% of the error). In rev-vdW-DF2, 93 differences between them of over 0.3 eV (5.1 on average) were 15% off, and 95% had the right sign. So rev-vdW-DF2 missed our pass mark (0.5 eV and 15%). For 3 that burn two precursors' ligands, the mean absolute error was 5.53 eV (8.9% of the mean size) in rev-vdW-DF2, 4.46 (7.1%) in r²SCAN+rVV10, 5.67 (9.1%) in optB88-vdW and 4.88 (7.8%) in RPBE. So rev-vdW-DF2 missed our pass mark (the same).", "Against 15 barriers of small molecules on Ru, Rh, Ir and NiAl, derived from measurements (three are those of functionals that match molecular beams, one of them RPBE), the mean absolute error was 0.41 eV (46% of the mean size) in rev-vdW-DF2, 0.50 (55%) in r²SCAN+rVV10, 0.35 (39%) in optB88-vdW and 0.16 (18%) in RPBE. On average rev-vdW-DF2 put the 7 from the gas 0.56 eV (77%) too low, the 5 splittings on the surface 0.29 eV (31%) too low and the 3 recombinations 0.28 eV (22%) too high. In rev-vdW-DF2, 29 differences between them of over 0.2 eV (0.87 on average) were 58% off, and 86% had the right sign. So rev-vdW-DF2 missed our pass mark (0.2 eV and 25%, with differences under 50% off and 85% right in sign). RPBE met it. Trends between faces are barely tested. No measured case had a halogen, a precursor or a large ligand, or was on Mo or a silicide.", "Against 9 binding energies of H, O and small molecules on Ru, Rh and Ir, derived from measurements, the mean absolute error was 0.33 eV (29% of the mean size) in rev-vdW-DF2, 0.49 (43%) in r²SCAN+rVV10, 0.33 (29%) in optB88-vdW and 0.29 (25%) in RPBE. In rev-vdW-DF2, all of them were too strong. RPBE's error is mostly that of NH₃ and two alkanes, which it binds too weakly or not at all. In rev-vdW-DF2, 7 differences between them of over 0.2 eV (0.61 on average) were 25% off, and 100% had the right sign. So rev-vdW-DF2 missed our pass mark (0.2 eV and 25%, with differences under 50% off and 85% right in sign). Trends between faces are barely tested. No measured case had a halogen, a precursor or a large ligand, or was on Mo or a compound."], "this_network": {"fragments": 105, "steps": {"with a saddle": 127, "with no saddle on their lowest proposed path": 6, "with an estimated top": 8, "dropped, since a fragment of theirs falls apart by itself": 4, "left out for want of a value": 3}, "layers": 16, "left_out": ["H2O* + Cl* → HCl* + OH*", "SiCl* + H* → HCl* + Si*", "SiHCl* → SiCl* + H*"]}, "how_steps_are_given": "Each functional's list is the reaction energy and the barrier (electronic, in eV), and log10 of the rate constant per second at 200, 300 and 400 °C. All are for the bare face, and count from reactants that lie apart, so crowding changes them. A rate is the constant times each reactant's coverage, and a landing's is for one site at its dose's pressure. The bonds and the prefactor are rev-vdW-DF2's, and the prefactor goes with the electronic barrier at 300 °C. The lists of fastest steps rank only scissions, chosen transfers and desorption, and not additions or most other reverse steps, which may be faster.", "cycle": {"simulation": "rev-vdW-DF2's at 575 °C", "outcome": "self-limited growth, with solid Sc2O3 favoured", "its last cycle's balance for each Sc atom, to two figures, without traces but with side reactions, which an endless supply of gas can make huge": "1.6 Sc(acac)3(g) + 3.5 SiCl4(g) → ScSi(s) + 0.65 ScCl3(g) + 2.5 SiCl2(g) + 0.11 C2H4(g) + 7.1 C2H2(g) + 9.8 CO(g) + 5.7 H2(g) + 0.28 CH4(g) + 7.2 HCl(g)", "route": "One closed route along that cycle's net flows, for one unit of ScSi. Others run beside it, so its net reaction needn't be the balance. On balance this route takes up no H2.", "net": {"reaction": "Sc(acac)3(g) + SiCl4(g) → ScSi(s) + 9/2 C2H2(g) + 6 CO(g) + 4 H2(g) + 4 HCl(g)", "electronic energy, and free energy at 200, 300 and 400 °C with each gas at 1 bar, in eV": {"rev-vdW-DF2": [27.92, 14.12, 11.68, 9.24], "r²SCAN+rVV10": [30.01, 16.21, 13.78, 11.33], "optB88-vdW": [27.73, 13.93, 11.49, 9.05], "RPBE": [24.81, 11.02, 8.58, 6.14]}, "agreement": "The functionals agree on the sign at 300 °C, where they differ by up to 5.20 eV, or 46% of its mean size.", "by_other_methods": {"about": "Enthalpy at 298 K, partly from measurement. The gases and the solid's free atoms are in each method, in Gaussians, with rev-vdW-DF2's vibrations. The atoms condense by their elements' measured enthalpies of sublimation (CRC Handbook, 2000), and a compound forms from its elements in rev-vdW-DF2. It has no spin–orbit coupling, whose lowering of a heavy atom would put deposition further downhill. No rate or simulation uses it. Against the tabulated enthalpies of 12 reductions of gaseous halides and oxides by H₂, the mean absolute error was 0.46 eV (20% of the mean size) in ωB97M-V, 0.55 (23%) in ωB97M(2) and 0.35 (15%) in CCSD(T). So ωB97M-V missed our pass mark (0.5 eV and 15%). On the 26 reactions by which the slabs' methods were checked, the mean absolute error was 0.72 eV (21% of the mean size) in ωB97M-V, 0.85 (25%) in ωB97M(2) and 0.32 (9.4%) in CCSD(T). On the 3 that burn ligands, the mean absolute error was 1.68 eV (2.7% of the mean size) in ωB97M-V, 1.68 (2.7%) in ωB97M(2) and 0.32 (2.1%) in CCSD(T) (on the 1 that gave a value). No scored case had Rh or Ir.", "enthalpy_at_25_°C_eV": {"ωB97M-V": 24.17, "ωB97M(2)": 23.78}}}, "doses": [{"dose": "Sc(acac)3", "sum": "3/2 ScSi(s) + Sc(acac)3(g) → 1/2 Sc5Si3(s) + 9/4 CCCC* + 6 CO(g) + 21/2 H2(g)", "steps": [{"step": "Sc(acac)3(g) → Sc(acac)3*", "rev-vdW-DF2": [-5.42, 0.0, 3.6, 3.6, 3.6], "r²SCAN+rVV10": [-5.61, 0.0, 3.6, 3.6, 3.6], "optB88-vdW": [-5.84, 0.0, 3.6, 3.6, 3.6], "RPBE": [-2.2, 0.0, 3.6, 3.6, 3.6]}, {"step": "Sc(acac)3* → Sc(CH3C(O)CHC(CH2)O)(acac)2* + H*", "rev-vdW-DF2": [-0.34, 0.74, 6.8, 7.9, 8.8], "r²SCAN+rVV10": [-0.44, 0.74, 6.8, 7.9, 8.8], "optB88-vdW": [-0.41, 0.76, 6.6, 7.7, 8.6], "RPBE": [-0.27, 0.88, 5.3, 6.7, 7.7], "bonds_at_the_saddle": "C–H 1.70 Å", "log10_prefactor": 14.5}, {"step": "Sc(CH3C(O)CHC(CH2)O)(acac)2* → Sc(acac)2* + CH3C(O)CHC(CH2)O*", "rev-vdW-DF2": [-0.99, 0.8, 4.4, 5.9, 6.9], "r²SCAN+rVV10": [-0.99, 0.96, 2.7, 4.5, 5.7], "optB88-vdW": [-0.93, 0.83, 4.1, 5.6, 6.7], "RPBE": [-1.01, 0.62, 6.3, 7.4, 8.2], "bonds_at_the_saddle": "Sc–O 4.12 Å", "log10_prefactor": 12.9}, {"step": "Sc(acac)2* → Sc(CH3C(O)CHC(CH2)O)(acac)* + H*", "rev-vdW-DF2": [-0.4, 0.81, 5.7, 7.0, 7.9], "r²SCAN+rVV10": [-0.47, 0.87, 5.1, 6.5, 7.5], "optB88-vdW": [-0.43, 0.82, 5.7, 7.0, 7.9], "RPBE": [-0.39, 0.89, 4.8, 6.3, 7.3], "bonds_at_the_saddle": "C–H 1.70 Å", "log10_prefactor": 14.1}, {"step": "Sc(CH3C(O)CHC(CH2)O)(acac)* → Sc(acac)* + CH3C(O)CHC(CH2)O*", "note": "Its top isn't a converged saddle, but is held where a learned potential's was.", "rev-vdW-DF2": [1.77, 2.2, -10.4, -6.4, -3.6], "r²SCAN+rVV10": [1.78, 2.45, -13.1, -8.6, -5.5], "optB88-vdW": [1.82, 2.2, -10.4, -6.4, -3.6], "RPBE": [1.51, 2.55, -14.2, -9.5, -6.2], "log10_prefactor": 12.9}, {"step": "Sc(acac)* → Sc(CH3C(O)CHC(CH2)O)* + H*", "rev-vdW-DF2": [0.2, 0.8, 5.5, 6.7, 7.6], "r²SCAN+rVV10": [0.3, 0.91, 4.3, 5.7, 6.8], "optB88-vdW": [0.1, 0.81, 5.4, 6.6, 7.5], "RPBE": [0.79, 0.98, 3.5, 5.1, 6.2], "bonds_at_the_saddle": "C–H 1.58 Å", "log10_prefactor": 13.8}, {"step": "Sc(CH3C(O)CHC(CH2)O)* → Sc* + CH3C(O)CHC(CH2)O*", "rev-vdW-DF2": [1.56, 1.9, -7.1, -3.5, -0.9], "r²SCAN+rVV10": [1.59, 1.96, -7.7, -4.0, -1.3], "optB88-vdW": [1.55, 1.86, -6.7, -3.1, -0.6], "RPBE": [1.14, 1.51, -2.9, 0.0, 2.0], "bonds_at_the_saddle": "Sc–O 4.19 Å", "log10_prefactor": 13.3}, {"step": "CH3C(O)CHC(CH2)O* → CH2C(O)CHC(CH2)O* + H*", "times": "3", "rev-vdW-DF2": [-0.09, 0.77, 5.9, 7.0, 7.8], "r²SCAN+rVV10": [-0.08, 0.84, 5.1, 6.4, 7.3], "optB88-vdW": [-0.13, 0.8, 5.6, 6.8, 7.6], "RPBE": [0.09, 1.03, 3.2, 4.8, 5.9], "bonds_at_the_saddle": "C–H 1.70 Å", "log10_prefactor": 13.8}, {"step": "CH2C(O)CHC(CH2)O* → CH2CCHC(CH2)O* + O*", "times": "3", "rev-vdW-DF2": [0.09, 1.64, -3.8, -0.9, 1.2], "r²SCAN+rVV10": [0.17, 1.86, -6.0, -2.8, -0.4], "optB88-vdW": [-0.01, 1.6, -3.2, -0.5, 1.5], "RPBE": [0.09, 1.86, -6.0, -2.7, -0.4], "bonds_at_the_saddle": "C–O 1.81 Å", "log10_prefactor": 13.6}, {"step": "CH2CCHC(CH2)O* → CH2C(O)CHCCH* + H*", "times": "3", "rev-vdW-DF2": [-0.01, 1.08, 2.5, 4.2, 5.5], "r²SCAN+rVV10": [0.04, 1.2, 1.1, 3.1, 4.5], "optB88-vdW": [0.06, 1.2, 1.1, 3.1, 4.5], "RPBE": [0.23, 1.35, -0.5, 1.8, 3.4], "bonds_at_the_saddle": "C–H 1.57 Å", "log10_prefactor": 13.7}, {"step": "CH2C(O)CHCCH* → CH2C(O)CHCC* + H*", "times": "3", "rev-vdW-DF2": [0.26, 1.1, 3.4, 5.2, 6.5], "r²SCAN+rVV10": [0.2, 1.13, 3.1, 5.0, 6.3], "optB88-vdW": [0.14, 1.01, 4.3, 5.9, 7.1], "RPBE": [0.19, 1.09, 3.5, 5.3, 6.5], "bonds_at_the_saddle": "C–H 1.78 Å", "log10_prefactor": 14.9}, {"step": "CH2C(O)CHCC* → CH2CCHCC* + O*", "times": "3", "rev-vdW-DF2": [0.0, 1.35, -0.5, 1.9, 3.6], "r²SCAN+rVV10": [0.09, 1.44, -1.4, 1.2, 3.0], "optB88-vdW": [-0.08, 1.39, -0.9, 1.6, 3.3], "RPBE": [-0.1, 1.56, -2.7, 0.1, 2.1], "bonds_at_the_saddle": "C–O 1.80 Å", "log10_prefactor": 13.8}, {"step": "CH2CCHCC* → CHCCHCC* + H*", "times": "3", "rev-vdW-DF2": [0.14, 1.05, 3.7, 5.4, 6.6], "r²SCAN+rVV10": [0.13, 1.13, 2.8, 4.6, 5.9], "optB88-vdW": [0.11, 1.0, 4.1, 5.7, 6.9], "RPBE": [0.18, 1.02, 4.0, 5.6, 6.8], "bonds_at_the_saddle": "C–H 1.74 Å", "log10_prefactor": 14.6}, {"step": "CHCCHCC* → CCCHCC* + H*", "times": "3", "rev-vdW-DF2": [0.07, 0.92, 4.6, 6.1, 7.2], "r²SCAN+rVV10": [0.06, 0.99, 3.8, 5.5, 6.6], "optB88-vdW": [0.01, 0.9, 4.8, 6.3, 7.3], "RPBE": [0.04, 0.96, 4.2, 5.7, 6.9], "bonds_at_the_saddle": "C–H 1.80 Å", "log10_prefactor": 14.2}, {"step": "CCCHCC* → CHCC* + C2*", "times": "3", "rev-vdW-DF2": [-0.17, 1.14, 1.6, 3.6, 5.1], "r²SCAN+rVV10": [-0.28, 1.15, 1.6, 3.6, 5.1], "optB88-vdW": [-0.17, 1.2, 1.0, 3.1, 4.6], "RPBE": [-0.07, 1.33, -0.4, 2.0, 3.7], "bonds_at_the_saddle": "C–C 1.84 Å", "log10_prefactor": 13.7}, {"step": "CHCC* → C2* + CH*", "times": "3", "rev-vdW-DF2": [0.28, 1.37, -1.5, 1.0, 2.7], "r²SCAN+rVV10": [0.22, 1.41, -1.9, 0.6, 2.4], "optB88-vdW": [0.27, 1.41, -1.9, 0.6, 2.4], "RPBE": [0.32, 1.49, -2.7, -0.1, 1.8], "bonds_at_the_saddle": "C–C 2.10 Å", "log10_prefactor": 13.0}, {"step": "C2* → 2 C*", "times": "3/2", "rev-vdW-DF2": [1.3, 2.56, -14.0, -9.3, -6.0], "r²SCAN+rVV10": [1.4, 2.66, -15.1, -10.2, -6.8], "optB88-vdW": [1.31, 2.5, -13.4, -8.8, -5.6], "RPBE": [1.6, 2.55, -13.9, -9.2, -5.9], "bonds_at_the_saddle": "C–C 2.31 Å", "log10_prefactor": 13.2}, {"step": "2 C2* → CCCC*", "times": "9/4", "rev-vdW-DF2": [0.38, 1.1, 0.8, 2.8, 4.2], "r²SCAN+rVV10": [0.47, 1.17, 0.0, 2.1, 3.6], "optB88-vdW": [0.29, 1.16, 0.1, 2.2, 3.7], "RPBE": [0.1, 1.15, 0.2, 2.3, 3.8], "bonds_at_the_saddle": "C–C 1.92 Å", "log10_prefactor": 12.4}, {"step": "CH* → C* + H*", "times": "3", "rev-vdW-DF2": [0.51, 1.23, 0.9, 3.0, 4.5], "r²SCAN+rVV10": [0.59, 1.33, -0.1, 2.2, 3.8], "optB88-vdW": [0.5, 1.21, 1.2, 3.2, 4.7], "RPBE": [0.7, 1.29, 0.3, 2.5, 4.1], "bonds_at_the_saddle": "C–H 1.84 Å", "log10_prefactor": 13.8}, {"step": "C* + O* → CO*", "times": "6", "rev-vdW-DF2": [0.41, 1.06, 1.9, 3.9, 5.2], "r²SCAN+rVV10": [0.43, 1.08, 1.7, 3.7, 5.0], "optB88-vdW": [0.49, 1.05, 2.0, 3.9, 5.3], "RPBE": [0.2, 0.97, 2.8, 4.6, 5.9], "bonds_at_the_saddle": "C–O 1.99 Å", "log10_prefactor": 13.2}, {"step": "CO* → CO(g)", "times": "6", "rev-vdW-DF2": [1.67, 1.67, -1.0, 1.9, 4.0], "r²SCAN+rVV10": [1.74, 1.74, -1.8, 1.3, 3.5], "optB88-vdW": [1.69, 1.69, -1.3, 1.8, 3.9], "RPBE": [1.16, 1.16, 4.4, 6.4, 7.8], "log10_prefactor": 16.6}, {"step": "2 H* → H2*", "times": "21/2", "rev-vdW-DF2": [0.55, 1.13, 2.1, 4.2, 5.7], "r²SCAN+rVV10": [0.62, 1.21, 1.3, 3.5, 5.1], "optB88-vdW": [0.6, 1.19, 1.5, 3.7, 5.2], "RPBE": [0.55, 1.19, 1.5, 3.7, 5.2], "bonds_at_the_saddle": "H–H 1.36 Å", "log10_prefactor": 14.1}, {"step": "H2* → H2(g)", "times": "21/2", "rev-vdW-DF2": [0.22, 0.22, 11.9, 12.1, 12.3], "r²SCAN+rVV10": [0.24, 0.24, 11.7, 11.9, 12.1], "optB88-vdW": [0.22, 0.22, 11.8, 12.1, 12.2], "RPBE": [0.05, 0.05, 13.0, 13.1, 13.1], "log10_prefactor": 14.0}, {"step": "Sc* → Sc(s)", "reaction_energy_eV": {"rev-vdW-DF2": -1.38, "r²SCAN+rVV10": -1.45, "optB88-vdW": -1.35, "RPBE": -1.39}}, {"step": "5/2 ScSi(s) → 1/2 Sc5Si3(s) + Si*", "reaction_energy_eV": {"rev-vdW-DF2": 0.71, "r²SCAN+rVV10": 0.66, "optB88-vdW": 0.61, "RPBE": 0.52}}, {"step": "Sc(s) + Si* → ScSi(s)", "reaction_energy_eV": {"rev-vdW-DF2": -1.31, "r²SCAN+rVV10": -1.31, "optB88-vdW": -1.24, "RPBE": -1.1}}]}, {"dose": "SiCl4", "sum": "1/2 Sc5Si3(s) + SiCl4(g) → 5/2 ScSi(s) + 4 Cl*", "steps": [{"step": "SiCl4(g) → SiCl3* + Cl*", "note": "No minimum was found for SiCl4*, whose pieces stand for it.", "rev-vdW-DF2": [-4.11, 0.0, 4.8, 4.8, 4.7], "r²SCAN+rVV10": [-4.1, 0.0, 4.8, 4.8, 4.7], "optB88-vdW": [-4.31, 0.0, 4.8, 4.8, 4.7], "RPBE": [-3.07, 0.0, 4.8, 4.8, 4.7]}, {"step": "SiCl3* → SiCl2* + Cl*", "rev-vdW-DF2": [-1.28, 0.0, 12.3, 12.3, 12.3], "r²SCAN+rVV10": [-1.3, 0.01, 12.2, 12.3, 12.3], "optB88-vdW": [-1.31, 0.0, 12.3, 12.3, 12.3], "RPBE": [-1.18, 0.01, 12.2, 12.2, 12.3], "bonds_at_the_saddle": "Cl–Si 2.56 Å", "log10_prefactor": 12.3}, {"step": "SiCl2* → SiCl* + Cl*", "rev-vdW-DF2": [-1.14, 0.02, 12.3, 12.3, 12.3], "r²SCAN+rVV10": [-1.32, 0.01, 12.4, 12.4, 12.4], "optB88-vdW": [-1.2, 0.01, 12.4, 12.4, 12.4], "RPBE": [-1.27, 0.0, 12.6, 12.6, 12.6], "bonds_at_the_saddle": "Si–Cl 2.60 Å", "log10_prefactor": 12.5}, {"step": "SiCl* → Cl* + Si*", "rev-vdW-DF2": [-1.16, 0.02, 11.9, 12.0, 12.0], "r²SCAN+rVV10": [-1.39, 0.0, 12.4, 12.4, 12.4], "optB88-vdW": [-1.19, 0.0, 12.1, 12.2, 12.2], "RPBE": [-1.32, 0.0, 12.6, 12.5, 12.5], "bonds_at_the_saddle": "Si–Cl 3.17 Å", "log10_prefactor": 12.2}, {"step": "1/2 Sc5Si3(s) + Si* → 5/2 ScSi(s)", "reaction_energy_eV": {"rev-vdW-DF2": -0.71, "r²SCAN+rVV10": -0.66, "optB88-vdW": -0.61, "RPBE": -0.52}}]}, {"dose": "H2", "sum": "9/4 CCCC* + 13/2 H2(g) + 4 Cl* → 9/2 C2H2(g) + 4 HCl(g)", "steps": [{"step": "CCCC* → 2 C2*", "times": "9/4", "rev-vdW-DF2": [-0.38, 0.71, 5.3, 6.5, 7.3], "r²SCAN+rVV10": [-0.47, 0.7, 5.4, 6.6, 7.4], "optB88-vdW": [-0.29, 0.87, 3.6, 5.1, 6.2], "RPBE": [-0.1, 1.05, 1.7, 3.5, 4.8], "bonds_at_the_saddle": "C–C 1.92 Å", "log10_prefactor": 12.7}, {"step": "H2(g) → H2*", "times": "13/2", "rev-vdW-DF2": [-0.22, 0.0, 5.8, 5.7, 5.7], "r²SCAN+rVV10": [-0.24, 0.0, 5.8, 5.7, 5.7], "optB88-vdW": [-0.22, 0.0, 5.8, 5.7, 5.7], "RPBE": [-0.05, 0.0, 5.1, 5.2, 5.3]}, {"step": "H2* → 2 H*", "times": "13/2", "rev-vdW-DF2": [-0.55, 0.59, 7.3, 8.2, 8.8], "r²SCAN+rVV10": [-0.62, 0.59, 7.3, 8.1, 8.7], "optB88-vdW": [-0.6, 0.59, 7.3, 8.1, 8.7], "RPBE": [-0.55, 0.64, 6.7, 7.7, 8.3], "bonds_at_the_saddle": "H–H 1.36 Å", "log10_prefactor": 13.3}, {"step": "C2* + H* → CHC*", "times": "9/2", "rev-vdW-DF2": [0.18, 1.01, 2.5, 4.3, 5.6], "r²SCAN+rVV10": [0.22, 1.09, 1.6, 3.6, 5.0], "optB88-vdW": [0.19, 1.08, 1.7, 3.7, 5.1], "RPBE": [0.1, 1.08, 1.7, 3.7, 5.1], "bonds_at_the_saddle": "C–H 1.62 Å", "log10_prefactor": 13.2}, {"step": "CHC* + H* → C2H2*", "times": "9/2", "rev-vdW-DF2": [-0.19, 0.78, 4.8, 6.2, 7.2], "r²SCAN+rVV10": [-0.16, 0.84, 4.1, 5.7, 6.8], "optB88-vdW": [-0.07, 0.82, 4.3, 5.8, 6.9], "RPBE": [-0.09, 0.85, 4.0, 5.5, 6.6], "bonds_at_the_saddle": "C–H 1.70 Å", "log10_prefactor": 13.0}, {"step": "C2H2* → C2H2(g)", "times": "9/2", "rev-vdW-DF2": [2.1, 2.1, -4.8, -1.0, 1.6], "r²SCAN+rVV10": [2.21, 2.21, -6.0, -2.0, 0.8], "optB88-vdW": [2.05, 2.05, -4.3, -0.6, 2.0], "RPBE": [1.4, 1.4, 2.6, 5.1, 6.9], "log10_prefactor": 17.4}, {"step": "Cl* + H* → HCl(g)", "times": "4", "note": "No minimum was found for HCl*, whose pieces stand for it.", "rev-vdW-DF2": [2.94, 2.94, -15.9, -10.5, -6.7], "r²SCAN+rVV10": [3.12, 3.12, -17.9, -12.1, -8.1], "optB88-vdW": [3.08, 3.08, -17.5, -11.8, -7.8], "RPBE": [2.57, 2.57, -12.0, -7.2, -3.9], "log10_prefactor": 15.3}]}]}, "competing_reactions": {"fastest_steps_of_each_reactant_and_ligand": {"Sc(acac)3*": [{"step": "Sc(acac)3* → Sc(CH3C(O)CHC(CH2)O)(acac)2* + H*", "values": "as above"}, {"step": "Sc(acac)3* → Sc(acac)2* + acac*", "rev-vdW-DF2": [-0.85, 0.88, 4.7, 6.4, 7.5], "r²SCAN+rVV10": [-0.88, 1.04, 3.1, 5.0, 6.4], "optB88-vdW": [-0.78, 0.9, 4.6, 6.2, 7.4], "RPBE": [-0.73, 0.71, 6.6, 7.9, 8.8], "bonds_at_the_saddle": "Sc–O 3.80 Å", "log10_prefactor": 14.1}, {"step": "Sc(acac)3* + H* → Sc(acac)2* + Hacac*", "rev-vdW-DF2": [-0.1, -14.8, -9.9, -6.4], "r²SCAN+rVV10": [-0.08, 2.81, -16.6, -11.3, -7.6], "optB88-vdW": [0.04, 2.78, -16.3, -11.1, -7.4], "RPBE": [0.09, 2.8, -16.5, -11.3, -7.6], "bonds_at_the_saddle": "Sc–O 4.11 Å, O–H 1.32 Å", "log10_prefactor": 13.4}, {"step": "Sc(acac)3* → Sc(acac)3(g)", "rev-vdW-DF2": [5.42, 5.42, -36.0, -25.8, -18.7], "r²SCAN+rVV10": [5.61, 5.61, -38.0, -27.4, -20.1], "optB88-vdW": [5.84, 5.84, -40.5, -29.5, -21.8], "RPBE": [2.2, 2.2, -1.7, 2.5, 5.4], "log10_prefactor": 21.8}], "H2*": [{"step": "H2* → H2(g)", "values": "as above"}, {"step": "H2* → 2 H*", "values": "as above"}], "acac*": [{"step": "acac* → CH3C(O)CHC(CH2)O* + H*", "rev-vdW-DF2": [-0.48, 0.62, 7.4, 8.3, 9.0], "r²SCAN+rVV10": [-0.55, 0.7, 6.5, 7.6, 8.4], "optB88-vdW": [-0.56, 0.6, 7.6, 8.5, 9.1], "RPBE": [-0.55, 0.67, 6.8, 7.8, 8.6], "bonds_at_the_saddle": "C–H 1.61 Å", "log10_prefactor": 13.7}]}, "the_precursor_alone": {"about": "One dose and purge of the precursor on the clean face at 400 °C, in rev-vdW-DF2's simulation.", "gases_given_off_less_taken_up_per_nm2": {"H2(g)": 1.6, "Sc(acac)3(g)": -1.0}, "left_on_each_nm2": {"Sc(CH3C(O)CHC(CH2)O)(acac)*": 1.0, "CH2C(O)CHC(CH2)O*": 1.0}, "one_of_its_routes": "Sc(acac)3(g) → Sc(CH3C(O)CHC(CH2)O)(acac)* + CH2C(O)CHC(CH2)O* + 3/2 H2(g)", "steps": [{"step": "Sc(acac)3(g) → Sc(acac)3*", "values": "as above"}, {"step": "Sc(acac)3* → Sc(CH3C(O)CHC(CH2)O)(acac)2* + H*", "values": "as above"}, {"step": "Sc(CH3C(O)CHC(CH2)O)(acac)2* → Sc(acac)2* + CH3C(O)CHC(CH2)O*", "values": "as above"}, {"step": "Sc(acac)2* → Sc(CH3C(O)CHC(CH2)O)(acac)* + H*", "values": "as above"}, {"step": "CH3C(O)CHC(CH2)O* → CH2C(O)CHC(CH2)O* + H*", "values": "as above"}, {"step": "2 H* → H2*", "times": "3/2", "values": "as above"}, {"step": "H2* → H2(g)", "times": "3/2", "values": "as above"}]}, "by_thermodynamics": {"about": "Each reactant's most favourable overall reaction by itself or with the film, whatever its rate, among the calculated solids and this network's gases, by rev-vdW-DF2's free energy at 300 °C.", "Sc(acac)3": {"reaction": "27/2 ScSi(s) + Sc(acac)3(g) → 2 Sc2O3(s) + 21/2 ScH2(s) + 27/2 SiC(s) + 3/2 C(s)", "electronic energy, and free energy at 200, 300 and 400 °C with each gas at 1 bar, in eV": {"rev-vdW-DF2": [-24.9, -23.74, -23.03, -22.34], "r²SCAN+rVV10": [-27.72, -26.56, -25.86, -25.16], "optB88-vdW": [-27.28, -26.12, -25.41, -24.72], "RPBE": [-14.41, -13.25, -12.54, -11.85]}, "agreement": "The functionals agree on the sign at 300 °C, where they differ by up to 13.32 eV, or 61% of its mean size."}, "SiCl4": {"reaction": "4/3 ScSi(s) + SiCl4(g) → 4/3 ScCl3(s) + 7/3 Si(s)", "electronic energy, and free energy at 200, 300 and 400 °C with each gas at 1 bar, in eV": {"rev-vdW-DF2": [-3.74, -2.86, -2.69, -2.53], "r²SCAN+rVV10": [-4.02, -3.14, -2.97, -2.81], "optB88-vdW": [-4.25, -3.38, -3.21, -3.04], "RPBE": [-2.5, -1.62, -1.45, -1.29]}, "agreement": "The functionals agree on the sign at 300 °C, where they differ by up to 1.76 eV, or 68% of its mean size."}, "H2": "none"}, "decomposition_in_the_gas": {"method": "Single points in Gaussian bases in our DFT code, on PBE0-D3(BJ) structures, for the single steps that a search with the learned potential OrbMol-v2 found likeliest. Saddles have transition-state theory's rates, and bonds that break without one a ceiling, from rejoining at every collision. The rates are for 10 Pa of the vapour in 100 Pa of N2, and are forward ones alone, so less is lost where the products rejoin. Surfaces, chains and routes of several steps aren't counted, and can be far faster. Against 5 measured rates of silanes' and aluminium alkyls' eliminations at high pressure, the rates were off by a mean factor of 18.1 in ωB97M-V, 19.8 in PBE0-D3(BJ) and 86.0 in r²SCAN-D4. As free-energy barriers, in ωB97M-V, 8 differences between them of over 0.2 eV (0.68 on average) were 29% off, and 100% had the right sign. So ωB97M-V missed our pass mark (tenfold, with differences under 50% off and 85% right in sign). No transition metal's rate was checked, nor the slowing at low pressure. These rates aren't in the simulation.", "Sc(acac)3": {"fastest_at_400_°C": "Sc(acac)3 → Sc(CH3C(O)CHC(CH2)O)(acac) + Hacac", "log10 of a ceiling on the calculated channels' forward rate per second at 200, 300 and 400 °C": {"ωB97M-V": [-12.7, -7.0, -3.0], "PBE0-D3(BJ)": [-10.7, -5.3, -1.6], "r²SCAN-D4": [-11.4, -6.0, -2.1], "ωB97M(2)": [-13.0, -7.3, -3.2]}}, "SiCl4": {"fastest_at_400_°C": "SiCl4 → SiCl3 + Cl", "log10 of a ceiling on the calculated channels' forward rate per second at 200, 300 and 400 °C": {"ωB97M-V": [-33.7, -25.2, -19.3], "PBE0-D3(BJ)": [-31.8, -23.6, -18.0], "r²SCAN-D4": [-31.6, -23.5, -17.9], "ωB97M(2)": [-33.3, -24.9, -19.1], "CCSD(T)": [-32.7, -24.4, -18.6]}}, "H2": {"fastest_at_400_°C": "H2 → 2 H", "log10 of a ceiling on the calculated channels' forward rate per second at 200, 300 and 400 °C": {"ωB97M-V": [-39.8, -31.6, -25.8], "PBE0-D3(BJ)": [-38.0, -30.1, -24.5], "r²SCAN-D4": [-39.4, -31.3, -25.6], "ωB97M(2)": [-39.8, -31.6, -25.8], "CCSD(T)": [-40.2, -31.9, -26.1]}}}}, "simulated_growth": {"about": "Simulated every 25 °C. Growth is the metal's atoms a nm² in the last cycle, and counts from 0.15. It's unlimited, as in chemical vapour deposition, if it's over 30 or if a dose of the precursor by itself still deposits over a quarter as much after 200 to 1,900 s of it, on the shared steps, which lack any traps or routes that this cycle's add. That deposit may then still be changing, by tenfold or more. What one reactant deposits otherwise is named at about that share, and etching is a net loss of the metal. Such rates assume an endless supply of gas. Self-limited growth needn't be saturated, since the cycle may clear the residues that stop a reactant by itself. A window is where growth is self-limited, the metal's share of the deposit is within 9 at.% of the film's, the precursor doesn't go on depositing with its residues, and no foreign solid is named. One is named only if it's favoured at the end of every dose (in unlimited growth, of the precursor's), among the elements and the incomplete set of compounds, nearly all binary, that were calculated. The face also has to hold over one atom a nm² of each of its foreign elements, even if only in whole ligands, so a solid may be favoured within a window too. Of several, the one that gains most for each of its atoms is named, though another may be more stable. All four functionals put every checked deposition from a halide, a carbonyl or RuO4 too far uphill, by about half of its enthalpy's mean size, so a lack of growth, or etching, may be false even where they agree.", "doubt": "As the precursor lands, a ligand already lets go of much of its hold on the metal, so its binding includes that, and its first barriers aren't those of the whole molecule. Whether a search finds such a form is partly chance, and can make similar precursors' binding differ by over 2 eV. The precursor's carbon has no sink in the model's main runs, so any that stays shuts the face, and limits the growth by assumption. A lack of deposition by the precursor alone, or a window's upper end, is therefore no sign that it's stable. In the other limit, if its carbon can also become graphite with no barrier, which may be too easy, the precursor alone still stops up to 650 °C in rev-vdW-DF2. Other residues, or fragments that don't reach bare C, can still shut the face, so that is no sign of stability either. Near or below the simulated amounts of Cl* and O*, DFT's layers rebuild the face or react, so their saturation is unsure, and a real face may go on reacting.", "rev-vdW-DF2": {"outcomes": {"50 °C": "no growth of ScSi, with solid ScCl3 favoured", "75 to 250 °C": "no growth of ScSi, with solid C favoured", "275 to 550 °C": "no growth of ScSi, with solid Sc2O3 favoured", "575 °C": "self-limited growth, with solid Sc2O3 favoured", "600 to 650 °C": "self-limited growth, with solid C favoured"}, "°C": [100, 150, 200, 250, 300, 350, 400], "Sc in a cycle": [0, 0, 0, 0, 0, 0, 0], "Si in a cycle": [0, 0, 0, 0, 0, 0, 0], "Sc from the precursor alone, with no sink for its carbon": [0, 0, 0, 0, 0, 0, 0], "Sc from the precursor alone, if its residues can form solids, and its carbon graphite, with no barrier": [0, 0, 0, 0, 0, 0, 0], "still_changing_in_the_last_cycle": "450 to 475 °C", "C left in broken ligands by its first dose": [10, 10, 10, 10, 10, 10, 10], "at_400_°C_where_the_cycles_give_no_growth": {"left_on_each_nm2": {"Cl*": 6.8, "O*": 3.1, "Sc(CH3C(O)CHC(CH2)O)(acac)*": 1.1}, "most_limiting_step": "The face is still slowly filling with O, of which the doses remove less than they bring."}}, "r²SCAN+rVV10": {"outcomes": {"50 °C": "no growth of ScSi, with solid ScCl3 favoured", "75 °C": "no growth of ScSi, with solid Sc2O3 favoured", "100 to 300 °C": "no growth of ScSi, with solid C favoured", "325 to 600 °C": "no growth of ScSi, with solid Sc2O3 favoured", "625 to 650 °C": "self-limited growth, with solid C favoured"}, "°C": [100, 150, 200, 250, 300, 350, 400], "Sc in a cycle": [0, 0, 0, 0, 0, 0, 0], "Si in a cycle": [0, 0, 0, 0, 0, 0, 0], "Sc from the precursor alone, with no sink for its carbon": [0, 0, 0, 0, 0, 0, 0], "Sc from the precursor alone, if its residues can form solids, and its carbon graphite, with no barrier": [0, 0, 0, 0, 0, 0, 0], "still_changing_in_the_last_cycle": "525 to 550 °C", "C left in broken ligands by its first dose": [10, 10, 10, 10, 10, 10, 10], "at_400_°C_where_the_cycles_give_no_growth": {"left_on_each_nm2": {"Cl*": 6.8, "O*": 2.1, "Sc(CH3C(O)CHC(CH2)O)(acac)*": 1.2}, "most_limiting_step": "The face is still slowly filling with O, of which the doses remove less than they bring."}}, "optB88-vdW": {"outcomes": {"50 to 75 °C": "no growth of ScSi, with solid Sc2O3 favoured", "100 to 250 °C": "no growth of ScSi, with solid C favoured", "275 to 550 °C": "no growth of ScSi, with solid Sc2O3 favoured", "575 °C": "no growth of ScSi, with solid C favoured", "600 to 650 °C": "self-limited growth, with solid C favoured"}, "°C": [100, 150, 200, 250, 300, 350, 400], "Sc in a cycle": [0, 0, 0, 0, 0, 0, 0], "Si in a cycle": [0, 0, 0, 0, 0, 0, 0], "Sc from the precursor alone, with no sink for its carbon": [0, 0, 0, 0, 0, 0, 0], "Sc from the precursor alone, if its residues can form solids, and its carbon graphite, with no barrier": [0, 0, 0, 0, 0, 0, 0], "still_changing_in_the_last_cycle": "450 °C", "C left in broken ligands by its first dose": [10, 10, 10, 10, 10, 10, 10], "at_400_°C_where_the_cycles_give_no_growth": {"left_on_each_nm2": {"Cl*": 6.9, "O*": 3.5, "Sc(CH3C(O)CHC(CH2)O)(acac)*": 1.1}, "most_limiting_step": "Sc(CH3C(O)CHC(CH2)O)(acac)* → Sc(acac)* + CH3C(O)CHC(CH2)O*, in the dose and purge of SiCl4. Its barrier on the bare face is 2.20 eV. Made ten times faster both ways, it raises the growth a few cycles later from 0.0045 to 0.025, the most of 1 tried that pile up no residue. Over the last 20 of 200 more cycles the mean growth is 0.0071 with that haste, and 0.0033 without."}}, "RPBE": {"outcomes": {"50 to 75 °C": "no growth of ScSi, with solid ScCl3 favoured", "100 to 225 °C": "no growth of ScSi, with solid C favoured", "250 to 500 °C": "no growth of ScSi, with solid Sc2O3 favoured", "525 to 625 °C": "etching, with solid Sc2O3 favoured", "650 °C": "etching"}, "°C": [100, 150, 200, 250, 300, 350, 400], "Sc in a cycle": [0, 0, 0, 0, 0, 0, 0], "Si in a cycle": [0, 0, 0, 0, 0, 0, 0], "Sc from the precursor alone, with no sink for its carbon": [0, 0, 0, 0, 0, 0, 0], "Sc from the precursor alone, if its residues can form solids, and its carbon graphite, with no barrier": [0, 0, 0, 0, 0, 0, 0], "C left in broken ligands by its first dose": [10, 10, 10, 10, 10, 9.9, 9.3], "at_400_°C_where_the_cycles_give_no_growth": {"left_on_each_nm2": {"Cl*": 3.5, "O*": 1.4, "Sc(CH3C(O)CHC(CH2)O)(acac)*": 1.3}}}, "rev-vdW-DF2, if every adsorbate crowds every other": {"50 to 75 °C": "no growth of ScSi, with solid Sc2O3 favoured", "100 to 125 °C": "no growth of ScSi, with solid SiC favoured", "150 to 325 °C": "no growth of ScSi, with solid C favoured", "350 to 550 °C": "no growth of ScSi, with solid Sc2O3 favoured", "575 °C": "self-limited growth, off the film's composition, with solid Sc2O3 favoured", "600 to 625 °C": "self-limited growth", "650 °C": "unlimited growth, with solid Sc2O3 favoured"}, "rev-vdW-DF2, if a metal atom can join or leave the film with one halogen, as at a kink": {"50 °C": "no growth of ScSi, with solid ScCl3 favoured", "75 to 250 °C": "no growth of ScSi, with solid C favoured", "275 to 450 °C": "no growth of ScSi, with solid Sc2O3 favoured", "475 to 575 °C": "etching, with solid Sc2O3 favoured", "600 to 625 °C": "etching, with solid C favoured", "650 °C": "etching, with solid C favoured; a dose converts or removes nearly all of the main solid within reach, so the amounts may depend on that assumed depth"}}, "one_simulated_cycle": {"about": "Cycle 27 of rev-vdW-DF2's simulation at 575 °C, on each nm². Only the largest amounts are given.", "doses": [{"dose": "Sc(acac)3", "gases_given_off_less_taken_up": {"H2(g)": 8.3, "CO(g)": 2.6, "Sc(acac)3(g)": -0.83, "CH3C(O)CHCCH2(g)": 0.017, "C2H2(g)": 0.016}, "left_after_its_purge": {"O*": 3.4, "Cl*": 2.9, "CCCC*": 2.6, "C2*": 0.53, "ScCl3*": 0.19}, "change_in_solids": {"ScSi(s)": -0.86, "Sc5Si3(s)": 0.29}}, {"dose": "SiCl4", "gases_given_off_less_taken_up": {"SiCl4(g)": -1.8, "SiCl2(g)": 1.3, "CO(g)": 1.2, "HCl(g)": 0.61, "ScCl3(g)": 0.32}, "left_after_its_purge": {"Cl*": 6.5, "O*": 2.4, "CCCC*": 2.2, "C2*": 0.85}, "change_in_solids": {"ScSi(s)": 1.4, "Sc5Si3(s)": -0.29}}, {"dose": "H2", "gases_given_off_less_taken_up": {"H2(g)": -5.5, "C2H2(g)": 3.5, "HCl(g)": 3.0, "CO(g)": 1.1, "CH4(g)": 0.14, "C2H4(g)": 0.054, "CH3CCH(g)": 0.012}, "left_after_its_purge": {"Cl*": 3.4, "O*": 1.3, "C2*": 1.1}, "change_in_solids": {}}]}, "simulated_window_up_to_400_°C": {"rev-vdW-DF2": "none", "r²SCAN+rVV10": "none", "optB88-vdW": "none", "RPBE": "none", "agreement": "No functional has one.", "rev-vdW-DF2, if every adsorbate crowds every other": "none", "rev-vdW-DF2, if the steps whose tops weren't found have no barrier": "none", "rev-vdW-DF2, if a metal atom can join or leave the film with one halogen, as at a kink": "none"}}